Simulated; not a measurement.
{"formula": "CaAl6(SO4)4(OH)12", "space_group": "R-3m", "property": "Bader charges", "method": {"name": "r²SCAN+rVV10, with Bader's analysis of the density", "program": "our DFT code", "known_error": "In our tests on over 100 crystals, our DFT code's and VASP's mean charges of an element differed by 0.01 e in the median, and by about 0.3 e at most, in perchlorates, where our DFT code's match a calculation with all the electrons."}, "notes": ["Sites are numbered by element in the order of the structure's list, and are given only where an element's atoms differ by 0.05 e or more.", "A Bader charge is not an oxidation state: in a salt it's usually smaller, and in an alloy it also counts how the atoms share the space.", "Our own script averages the atoms' charges, and gives any maximum of the density on a bond between two like atoms of a non-metal or metalloid to those atoms.", "The remaining notes are on the crystal's structure and ground state.", "The gap in r²SCAN+rVV10 is typically 20 to 30% too narrow, by our tests."], "structure": {"cell": {"a": 6.962, "c": 32.873}, "sites": [["Ca", "3a", 0, 0, 0], ["Al", "18h", 0.1653, 0.8347, 0.5842], ["H", "18h", 0.1339, 0.8661, 0.7239], ["H", "18h", 0.1445, 0.8555, 0.2199], ["S", "6c", 0, 0, 0.1519], ["S", "6c", 0, 0, 0.3429], ["O", "6c", 0, 0, 0.1963], ["O", "6c", 0, 0, 0.2986], ["O", "18h", 0.116, 0.884, 0.1368], ["O", "18h", 0.1159, 0.8841, 0.6419], ["O", "18h", 0.1213, 0.8787, 0.9353], ["O", "18h", 0.1298, 0.8702, 0.4267]], "relaxed_in": "r²SCAN+rVV10", "starting_structure": "a calculated one from the Materials Project"}, "values": {"mean_charges_e": {"Ca": 1.7, "Al": 2.61, "H": 0.63, "S": 4.12, "O": -1.48}, "charges_of_unlike_sites_e": {"O1": -1.42, "O2": -1.42, "O3": -1.49, "O4": -1.49, "O5": -1.49, "O6": -1.49}, "mean_basin_volumes_Å3": {"Ca": 12.1, "Al": 3.2, "H": 1.7, "S": 3.3, "O": 13.9}}, "ground_state": {"method": "r²SCAN+rVV10", "program": "our DFT code", "energy_above_hull_meV_per_atom": 0, "magnetic_order": "none"}, "run_times": {"this_property": ["Our DFT code, r²SCAN+rVV10 single point with Bader charges (51 atoms, 108 k-points): 21 s on 16 vCPUs (AMD EPYC)."]}}